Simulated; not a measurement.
{"material": "amorphous SiO₂/largely crystalline HfO₂ with an oxide layer of 75% Mo and 25% Gd", "family": "dipole layers between amorphous silica and largely crystalline hafnia", "design": {"dopant": "Mo", "codopant": "Gd", "share": 25}, "added_cations_1e14_per_cm2": {"Gd": 1.81, "Mo": 5.44}, "method": "Learned potentials made this structure. NEP89 quenched the two films, and PET-MAD relaxed them, and then, with every mass set to 25 u, melted the middle of the stack at 5000 K, held it at 3200 K for 4.5 ps, cooled it to 1400 K in 9 ps and then to 100 K, and relaxed it. r²SCAN in VASP at 420 eV (PAW, Γ point, dipole correction) then relaxed it for up to 12 steps, towards 0.12 eV/Å. Atoms tagged 0 stayed where the potentials put them, and those tagged 2 moved as one body. A threshold shift is the vacuum step of a blank, which is the same stack with a layer of HfO₂, less this stack's. The learned potential is poor for open 4f shells, so it melted Y in place of Gd, and only the DFT relaxation tells the two apart. There Gd is trivalent, with its 4f electrons held in the core, so their levels are left out of the gap. Our DFT code has no PAW file of Eu, Gd or Yb with 4f in the core, so VASP calculated these cells. The undoped ones are our DFT code's.", "check_against_measurements": "This method missed its check: for six elements, differences between mean shifts were 0.32 V off, where 0.25 was allowed and predicting no change gives 0.44. That supports a large change's direction, and not its size. The other quantities are unchecked. Measured with Gd alone, in other stacks: about −0.35 V from a cap of unknown dose, though +0.11 V without the gate's silicon overlayer (Caraveo-Frescas et al., Applied Physics Letters, 2012). No measured shift was compared for Mo.", "limits": "There is no silicon channel, gate metal or fixed charge, and the layer was put at the interface by hand. The potentials have no explicit long-range electrostatics. PET-MAD's energies favour large dipoles more than r²SCAN's do, so it probably exaggerates differences between layers. The slab's free faces can set its gap. The melt's height is fixed by an assumed volume for each oxide, which the added thickness mostly repeats.", "note": "This is one small glass. Its step scatters from glass to glass by 0.6 to 1.2 V, depending on the layer, so only the mean of many is a prediction. A state's shares are of its weight inside VASP's PAW spheres, and another division would give other shares.", "zero_of_the_shifts": "The blank only adds HfO₂ to HfO₂, which should shift nothing, yet its vacuum step lies 0.26 ± 0.05 V from that of the stack with no layer, for an unknown cause. So the zero of these shifts is unsure by about that much, and those from the blank were mostly more negative than the measured ones.", "threshold_shift_of_all_cells_V": {"mean": -0.372, "standard_error": 0.076, "cells": 127, "mean_from_the_stack_with_no_layer": -0.111}, "r2SCAN": {"vacuum_step_hafnia_less_silica_eV": -0.677, "slab_gap_eV": 2.425, "highest_filled_state_shares": {"O": 0.9, "Si": 0.0, "Hf": 0.09, "Mo": 0.0, "Gd": 0.0}, "lowest_empty_state_shares": {"O": 0.27, "Si": 0.01, "Hf": 0.0, "Mo": 0.7, "Gd": 0.03}, "threshold_shift_V": -0.618, "largest_force_left_eV_per_angstrom": 0.216, "dopants": {"Gd": {"effective_coordination_number": 5.05, "oxygen_bond_angstrom": 2.246, "share_of_its_oxygens_on_Si": 0.27, "share_of_its_oxygens_on_Hf": 0.18}, "Mo": {"effective_coordination_number": 3.96, "oxygen_bond_angstrom": 1.784, "share_of_its_oxygens_on_Si": 0.29, "share_of_its_oxygens_on_Hf": 0.21}}, "Si_O_Si_bridges": 43, "oxygens_on_one_Si": 11, "O_O_bonds": 0}, "structure_from_the_learned_potentials": {"cell_angstrom": [10.5, 10.5, 30.0], "elements": "O O Si O O O O Si O O O Si O O O Si O Si Si O O O O O O O Si O Si Si O O O Si O O Si O Si O Si O O O O Si O O Si O Si O O O O Si O O Si O O Si Si O O Si Si O Si Si O O O O Hf O O O O O O O O O Hf Hf O Hf Hf O O Hf O Hf O O O Hf O Hf Hf O O O O O O Hf Hf O O O Hf Hf O O Hf O Hf O O Hf O O O Hf O O O O Hf Hf O Hf O O O Hf O O O O Hf Hf Mo O Gd Mo O O Gd Mo O O Mo Mo Mo O O O O O O O O O O O O O O O O", "tags": "10001001100001100100101100100110101011111001100111110011100001001111001122121112221222121112211211212121222122111212121122221221111222112111212111111111111111111111111111111", "positions_angstrom": [[6.245, 8.759, 9.756], [10.329, 9.98, 5.325], [3.38, 1.358, 6.028], [6.757, 5.049, 8.222], [2.031, 2.443, 12.541], [6.169, 8.656, 5.524], [4.841, 9.188, 7.707], [3.948, 7.991, 13.098], [5.093, 6.926, 12.629], [3.032, 5.545, 5.1], [8.821, 7.913, 5.401], [7.364, 7.682, 6.068], [7.902, 3.769, 6.253], [8.589, 7.791, 10.134], [2.855, 2.335, 10.012], [0.332, 0.782, 6.143], [10.494, 8.426, 7.433], [4.134, 2.108, 9.053], [10.331, 9.633, 8.522], [9.469, 2.91, 8.249], [10.246, 6.629, 11.565], [4.723, 3.605, 8.849], [4.76, 6.609, 8.849], [5.204, 1.13, 9.714], [10.488, 4.592, 6.545], [1.016, 7.548, 5.134], [10.235, 3.495, 9.572], [3.54, 8.05, 5.762], [9.413, 3.357, 6.688], [8.489, 9.432, 13.471], [6.826, 0.248, 16.426], [0.295, 0.471, 7.746], [0.352, 2.271, 10.469], [10.304, 8.426, 5.803], [4.307, 9.515, 12.374], [1.853, 0.997, 5.707], [2.973, 9.321, 11.31], [9.674, 9.033, 12.394], [2.883, 7.42, 16.062], [9.221, 4.392, 10.493], [1.81, 1.8, 11.087], [9.912, 2.078, 5.821], [6.963, 6.157, 5.764], [5.603, 5.094, 10.756], [0.864, 4.553, 9.02], [3.625, 4.202, 5.866], [1.872, 6.428, 7.265], [4.446, 1.404, 15.093], [7.726, 8.608, 9.054], [3.581, 8.806, 9.906], [5.403, 5.065, 9.15], [0.345, 9.002, 9.973], [3.558, 1.579, 7.635], [3.666, 2.724, 5.176], [1.732, 6.262, 16.081], [4.834, 8.257, 9.032], [3.683, 7.923, 14.666], [4.324, 0.111, 5.561], [2.386, 6.914, 5.781], [5.187, 4.408, 6.233], [7.48, 7.823, 7.667], [9.885, 8.153, 11.048], [4.714, 9.126, 6.106], [2.556, 3.998, 7.089], [2.539, 7.993, 12.197], [9.11, 5.474, 11.691], [6.1, 5.757, 12.132], [2.087, 0.156, 11.218], [6.7, 4.818, 6.61], [1.29, 4.928, 7.501], [7.647, 6.183, 11.89], [8.689, 9.894, 8.76], [6.39, 5.7, 24.836], [1.14, 8.454, 23.075], [0.98, 5.866, 20.723], [1.132, 5.726, 22.884], [7.544, 2.201, 12.308], [1.115, 4.552, 19.108], [9.721, 1.759, 20.475], [4.644, 8.456, 23.064], [4.643, 0.481, 22.879], [6.391, 0.45, 24.831], [8.654, 4.457, 19.132], [2.888, 5.701, 24.83], [9.893, 9.574, 23.373], [8.139, 1.737, 24.468], [4.396, 2.138, 19.097], [8.139, 6.986, 24.466], [1.09, 0.633, 20.68], [1.133, 9.53, 19.371], [2.811, 1.828, 21.049], [4.64, 1.738, 24.462], [4.639, 3.204, 23.073], [2.735, 3.173, 19.523], [6.346, 5.001, 21.132], [9.89, 8.139, 24.9], [0.191, 0.785, 16.414], [8.066, 0.715, 20.849], [6.388, 8.141, 24.888], [4.511, 5.814, 20.762], [4.64, 6.991, 24.457], [4.191, 6.107, 16.255], [6.388, 2.891, 24.897], [9.909, 9.813, 21.277], [1.136, 3.202, 23.073], [9.887, 5.697, 24.836], [8.146, 8.451, 23.075], [0.401, 5.635, 17.357], [9.885, 4.32, 23.366], [9.887, 2.889, 24.893], [4.807, 10.03, 19.025], [2.674, 7.035, 20.603], [8.282, 5.595, 20.7], [2.887, 4.322, 23.366], [9.898, 7.088, 21.164], [2.894, 8.14, 24.887], [4.67, 0.828, 20.725], [9.894, 0.448, 24.845], [9.912, 2.994, 18.679], [3.022, 9.835, 21.136], [2.888, 2.89, 24.893], [2.893, 9.573, 23.362], [8.146, 0.475, 22.888], [4.641, 5.726, 22.88], [4.985, 7.523, 19.892], [1.138, 1.737, 24.465], [2.895, 0.449, 24.83], [2.875, 4.529, 21.169], [6.362, 9.708, 21.204], [2.899, 0.363, 17.133], [9.768, 8.47, 19.718], [6.39, 4.322, 23.367], [8.137, 3.197, 23.073], [1.137, 6.988, 24.464], [9.967, 4.536, 21.32], [6.64, 8.067, 17.282], [8.137, 5.725, 22.884], [3.066, 8.626, 19.426], [7.909, 7.318, 19.661], [6.446, 1.782, 20.782], [1.136, 0.479, 22.884], [8.946, 0.128, 14.507], [6.397, 9.573, 23.362], [6.474, 8.733, 19.327], [7.737, 7.301, 16.083], [9.203, 6.618, 16.799], [4.964, 1.202, 17.218], [4.22, 4.532, 17.075], [4.716, 2.176, 12.565], [0.452, 6.984, 18.912], [5.912, 0.591, 11.632], [3.502, 2.287, 13.852], [2.822, 3.477, 17.207], [6.923, 5.937, 15.537], [1.683, 0.02, 15.929], [7.695, 3.446, 13.498], [8.589, 0.372, 16.387], [5.564, 3.485, 16.743], [3.227, 8.033, 17.529], [4.225, 4.911, 18.888], [8.707, 1.639, 17.686], [8.171, 8.153, 14.486], [1.234, 1.922, 19.055], [2.141, 0.778, 14.398], [8.184, 9.886, 19.322], [3.518, 3.852, 14.546], [10.314, 3.845, 16.938], [7.201, 9.779, 12.641], [6.228, 4.562, 13.28], [7.828, 2.711, 15.013], [1.598, 8.747, 15.747], [9.039, 9.313, 16.968], [9.156, 4.523, 13.078]]}, "structure_after_r2SCAN": {"cell_angstrom": [10.5, 10.5, 30.0], "elements": "O O Si O O O O Si O O O Si O O O Si O Si Si O O O O O O O Si O Si Si O O O Si O O Si O Si O Si O O O O Si O O Si O Si O O O O Si O O Si O O Si Si O O Si Si O Si Si O O O O Hf O O O O O O O O O Hf Hf O Hf Hf O O Hf O Hf O O O Hf O Hf Hf O O O O O O Hf Hf O O O Hf Hf O O Hf O Hf O O Hf O O O Hf O O O O Hf Hf O Hf O O O Hf O O O O Hf Hf Mo O Gd Mo O O Gd Mo O O Mo Mo Mo O O O O O O O O O O O O O O O O", "tags": "10001001100001100100101100100110101011111001100111110011100001001111001122121112221222121112211211212121222122111212121122221221111222112111212111111111111111111111111111111", "positions_angstrom": [[6.268, 8.721, 9.758], [10.329, 9.98, 5.325], [3.38, 1.358, 6.028], [6.757, 5.049, 8.222], [2.034, 2.444, 12.549], [6.169, 8.656, 5.524], [4.841, 9.188, 7.707], [4.138, 8.052, 13.0], [5.243, 6.986, 12.484], [3.032, 5.545, 5.1], [8.821, 7.913, 5.401], [7.364, 7.682, 6.068], [7.902, 3.769, 6.253], [8.654, 7.753, 10.1], [2.898, 2.312, 10.021], [0.332, 0.782, 6.143], [10.494, 8.426, 7.433], [4.163, 2.098, 9.044], [10.331, 9.633, 8.522], [9.469, 2.91, 8.249], [10.344, 6.598, 11.511], [4.723, 3.605, 8.849], [4.76, 6.603, 8.834], [5.262, 1.12, 9.655], [10.488, 4.592, 6.545], [1.016, 7.548, 5.134], [10.265, 3.464, 9.566], [3.54, 8.05, 5.762], [9.413, 3.357, 6.688], [8.631, 9.405, 13.376], [7.164, -0.003, 16.342], [0.295, 0.471, 7.746], [0.389, 2.228, 10.437], [10.304, 8.426, 5.803], [4.442, 9.577, 12.274], [1.853, 0.997, 5.707], [3.054, 9.359, 11.291], [9.81, 9.026, 12.304], [3.276, 7.233, 15.914], [9.273, 4.342, 10.511], [1.84, 1.789, 11.09], [9.912, 2.078, 5.821], [6.963, 6.157, 5.764], [5.66, 5.068, 10.727], [0.88, 4.534, 9.015], [3.625, 4.202, 5.866], [1.872, 6.428, 7.265], [4.722, 1.36, 14.817], [7.746, 8.58, 9.063], [3.588, 8.803, 9.877], [5.404, 5.062, 9.142], [0.409, 8.985, 9.923], [3.558, 1.579, 7.635], [3.666, 2.724, 5.176], [2.16, 6.026, 15.963], [4.851, 8.249, 9.03], [3.993, 7.966, 14.576], [4.324, 0.111, 5.561], [2.386, 6.914, 5.781], [5.187, 4.408, 6.233], [7.48, 7.823, 7.667], [9.974, 8.112, 10.985], [4.714, 9.126, 6.106], [2.556, 3.998, 7.089], [2.673, 8.039, 12.207], [9.216, 5.442, 11.69], [6.179, 5.733, 12.088], [2.118, 0.152, 11.211], [6.7, 4.818, 6.61], [1.29, 4.928, 7.501], [7.739, 6.113, 11.854], [8.694, 9.888, 8.785], [6.758, 5.527, 24.543], [1.508, 8.281, 22.782], [1.34, 5.693, 20.46], [1.5, 5.553, 22.591], [7.622, 2.353, 12.375], [1.482, 4.372, 18.865], [10.084, 1.594, 20.237], [5.012, 8.283, 22.77], [5.011, 0.308, 22.585], [6.759, 0.277, 24.538], [9.12, 4.422, 18.792], [3.256, 5.528, 24.537], [10.261, 9.401, 23.08], [8.507, 1.564, 24.175], [4.792, 1.993, 18.882], [8.507, 6.813, 24.172], [1.448, 0.462, 20.413], [1.506, 9.353, 19.137], [3.17, 1.636, 20.762], [5.008, 1.566, 24.169], [5.007, 3.031, 22.78], [3.1, 2.996, 19.251], [6.719, 4.826, 20.82], [10.258, 7.966, 24.607], [0.511, 0.604, 16.213], [8.441, 0.528, 20.571], [6.756, 7.968, 24.594], [4.875, 5.616, 20.463], [5.008, 6.818, 24.164], [4.579, 6.014, 15.974], [6.756, 2.718, 24.604], [10.258, 9.639, 20.989], [1.504, 3.029, 22.779], [10.255, 5.524, 24.543], [8.514, 8.278, 22.782], [0.727, 5.426, 17.147], [10.254, 4.148, 23.072], [10.255, 2.716, 24.6], [5.155, 9.859, 18.793], [3.043, 6.832, 20.349], [8.649, 5.444, 20.415], [3.255, 4.149, 23.072], [10.258, 6.916, 20.884], [3.262, 7.967, 24.594], [5.041, 0.662, 20.47], [10.262, 0.275, 24.551], [10.302, 2.842, 18.469], [3.392, 9.661, 20.892], [3.256, 2.717, 24.599], [3.261, 9.4, 23.068], [8.514, 0.302, 22.594], [5.009, 5.553, 22.587], [5.357, 7.349, 19.667], [1.506, 1.564, 24.171], [3.263, 0.276, 24.536], [3.258, 4.339, 20.888], [6.741, 9.528, 20.931], [3.246, 0.152, 16.854], [10.13, 8.292, 19.442], [6.758, 4.149, 23.074], [8.505, 3.024, 22.78], [1.505, 6.815, 24.171], [10.324, 4.362, 21.031], [6.984, 7.775, 17.061], [8.506, 5.552, 22.59], [3.435, 8.444, 19.236], [8.266, 7.169, 19.408], [6.824, 1.589, 20.511], [1.504, 0.306, 22.59], [9.157, 0.064, 14.417], [6.765, 9.4, 23.069], [6.823, 8.564, 19.086], [8.082, 7.07, 15.85], [9.618, 6.459, 16.477], [5.293, 1.068, 16.985], [4.446, 4.378, 16.727], [4.698, 2.277, 12.324], [0.817, 6.809, 18.654], [6.084, 0.705, 11.588], [3.622, 2.251, 13.726], [3.155, 3.183, 17.025], [7.388, 5.633, 15.254], [1.978, -0.214, 15.709], [7.793, 3.592, 13.58], [8.931, 0.147, 16.315], [5.837, 3.389, 16.462], [3.584, 7.882, 17.352], [4.516, 4.77, 18.557], [9.057, 1.463, 17.554], [8.332, 8.087, 14.326], [1.584, 1.747, 18.808], [2.459, 0.548, 14.166], [8.528, 9.71, 19.045], [3.678, 3.791, 14.524], [10.715, 3.619, 16.704], [7.343, 9.8, 12.57], [6.214, 4.565, 13.248], [7.953, 2.737, 15.017], [1.834, 8.521, 15.583], [9.439, 9.059, 16.8], [9.324, 4.562, 13.106]]}, "run_times": ["melt and quench of 2 cells with the learned potential PET-MAD, 64 runs (173 atoms): 2,677 to 6,083 s each on 4 vCPUs (AMD EPYC, Intel Xeon).", "r²SCAN relaxation in VASP, 128 runs (173 atoms): 1,698 to 10,120 s each on 16 vCPUs (AMD EPYC, Intel Xeon).", "HSE06 single point in VASP, 4 runs (173 atoms): 1,449 to 2,208 s each on 16 vCPUs (AMD EPYC, Intel Xeon)."]}